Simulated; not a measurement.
{"formula": "La6SeS5", "space_group": "C2/m", "property": "optical response and colour of a metal", "method": {"name": "r²SCAN+rVV10", "program": "dft", "known_error": "In our tests on 21 metals, its reflectance near 633 nm missed the measured one by 4 percentage points in the median, but by 19 to 28 in copper, TiN and AuAl₂, and in an earlier test by 38 in VN."}, "notes": ["The spectrum is that of independent particles, without local fields or spin–orbit coupling. The free electrons' damping isn't calculated, but taken as 0.1 eV. The transitions between bands are smeared by 0.1 eV, and their lifetimes, which would smooth peaks and dips, are left out.", "A reflectance is a flat surface's at normal incidence, and the colour is that of its mirror reflection in daylight. They and ε are means over polarisations. The film is free-standing and has that mean ε, and the sunlight is AM1.5G. The sphere is far smaller than the wavelength, and a value for a range is a mean over photon energy. The dip is the lowest clear local minimum from 390 to 750 nm, and its place is only rough.", "r²SCAN+rVV10 misplaces the f levels of La, so the transitions from or to them are unreliable.", "The lowest plasmon is taken as the first energy at which ε₁ rises through zero with an ε₂ under 2, or under 5 if that zero is sharp. The strongest peak of energy loss can lie far higher. Over 8 eV ε₁ often grazes zero, so the plasmon can be many eV wide, and another zero could have counted. Its energy hasn't been tested against measurement."], "structure": {"cell": {"a": 7.23, "b": 12.52, "c": 7.232, "beta": 109.51}, "sites": [["La", "4i", 0.2549, 0, 0.7437], ["La", "8j", 0.2439, 0.3298, 0.7425], ["Se", "2a", 0, 0, 0], ["S", "2d", 0, 0.5, 0.5], ["S", "4g", 0, 0.3331, 0], ["S", "4h", 0, 0.1637, 0.5]], "relaxed_in": "r²SCAN+rVV10", "starting_structure": "a calculated one from the Alexandria database"}, "values": {"unscreened_plasma_energy_of_free_electrons_eV": 4.75, "least_unscreened_plasma_energy_over_polarisations_eV": 4.43, "polarisation_of_plasmon_and_onset": "none, as they are those of the mean ε", "lowest_plasmon_eV": 11.77, "interband_onset_eV": null, "reflectance_percent": {"450 nm": 23, "550 nm": 23, "633 nm": 62, "650 nm": 66}, "permittivity_at_633_nm": {"ε1": -3.1, "ε2": 2.0}, "dip_in_reflectance": {"wavelength_nm": 520, "reflectance_percent": 17}, "interband_ε2": {"0.5 eV": 26, "0.75 eV": 9.7, "1 eV": 4.8, "1.25 eV": 2.7, "1.5 eV": 2.1, "2 eV": 1.6, "3 eV": 2.3, "5 eV": 4.3}, "plasmonic_quality_−ε1/ε2_at_633_nm": 1.6, "colour_CIELAB": {"L*": 63, "a*": 31, "b*": 16, "C*": 35}, "sunlight_absorbed_by_an_opaque_piece_percent": 37, "daylight_through_a_10_nm_film_percent": 78, "width_of_hyperbolic_range_eV": 0.0, "absorption_of_a_small_sphere_in_water_um2_per_um3": {"400 to 700 nm": 46, "700 to 1350 nm": 11}, "mean_interband_ε2_from_800_to_2500_nm": 7.0}, "ground_state": {"method": "r²SCAN+rVV10", "program": "dft", "energy_above_hull_meV_per_atom": 4, "magnetic_order": "none"}, "notes_on_the_results": {"notes": ["The free electrons' plasma energy is 4.75 eV (4.9 at 7° from a, 4.9 along b and 4.4 nearly perpendicular to the ab plane). The mean ε₁ first rises through zero at 2.29 eV, but with an ε₂ of 2.2 that is too damped to count as a plasmon. With such a loss a zero counts only if its width is under a fifth of its energy, and this one's width is 0.58 eV. The lowest zero that is sharp, or has little loss, is the plasmon at 11.77 eV.", "Up to 8 eV, the mean ε₂ of the transitions between bands has local peaks of 3.6 at 2.6 eV and 9.1 at 6.1 eV. It is already over 1 at 0.3 eV, the lowest energy that is looked at, so no onset is given. A clear window, in which it stays under 1 just above the plasmon, is looked for only where the plasmon lies under 5 eV.", "Between 0.5 and 5 eV, a small sphere of it in water absorbs with its most prominent peak at 1.94 eV, where its cross-section for each volume is 101 μm² per μm³ and ε is −3.3 + 2.0i. The sphere's plasmon needs ε₁ near −3.5 and a small ε₂."]}, "run_times": {"this_property": ["r²SCAN+rVV10 single point with independent-particle optics (12 atoms, 6×6×6 k-mesh, 157 empty bands, k·p interpolation between the k-points): 44 min on 16 vCPUs (AMD EPYC)."]}}